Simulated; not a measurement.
{"formula": "In2Si2O7", "space_group": "C2/m", "property": "point defect", "of": {"defect": "interstitial Si"}, "method": {"name": "HSE06 supercell at one k-point, with the atoms held where r²SCAN left them after a search in PBEsol, and corrected for its size", "program": "VASP 6.6.1, with our DFT code for the band gap and the permittivities, and pydefect 0.10.1 for the correction", "known_error": "This sort of defect wasn't checked systematically, but donors' levels deeper than 0.1 eV were 0.3 eV from measured ones on average, and anion vacancies' 0.5 eV."}, "notes": ["Charges from +4 to 0 were calculated, in a supercell of 88 atoms whose images lie 10.3 Å apart. There, at one mean-value k-point, away from Γ, VASP relaxed 19 defect structures with PBEsol, and then, with r²SCAN, the best at each charge that the defect held. A relaxation stops, often at its first step in the second functional, once it is predicted to gain under 4 meV more in the first or 8 meV in the second, and that gain is counted. One that runs out of steps may have up to 50 meV left. The size correction (after Kumagai and Oba) uses a static permittivity of 7.6 to 10.3 by axis.", "Only its likeliest places were calculated, so a lower one may have been missed. Only the nearest neighbours are listed, so longer bonds may be left out.", "The remaining notes are on the crystal's structure and ground state.", "The gap in r²SCAN is typically 20 to 30% too narrow, by our tests."], "caution": "Some of these results are doubtful; see the notes after them.", "structure": {"cell": {"a": 6.65, "b": 8.634, "c": 4.711, "beta": 102.82}, "sites": [["In", "4g", 0, 0.3078, 0], ["Si", "4i", 0.2201, 0, 0.4101], ["O", "2c", 0, 0, 0.5], ["O", "4i", 0.3897, 0, 0.7171], ["O", "8j", 0.2348, 0.1557, 0.2186]], "relaxed_in": "r²SCAN", "starting_structure": "a measured one from the Crystallography Open Database"}, "values": {"host_band_gap_eV": 4.71, "stable_charges": [4, 2, 0], "further_charges_may_be_stable": true, "transition_levels": [{"charges": "+4/+2", "above_valence_band_eV": 2.68, "below_conduction_band_eV": 2.03}, {"charges": "+2/0", "above_valence_band_eV": 3.91, "below_conduction_band_eV": 0.8}]}, "ground_state": {"method": "r²SCAN", "program": "our DFT code", "energy_above_hull_meV_per_atom": 0, "magnetic_order": "none"}, "notes_on_the_results": {"notes": ["VASP then ran HSE06 on five of the defect's structures and on the perfect cell, with the atoms held. Those are the states that were stable in r²SCAN or might become so, and the hybrid hasn't tested any other charge. The valence-band top is the perfect cell's highest level, moved by r²SCAN's step from its k-point to the true top, and the gap of 4.7 eV is HSE06's by our DFT code.", "As the Fermi level rises through the gap, the defect's charge goes from +4 to +2, then 0. (+4/+2) lies 2.68 eV above the valence-band top and 2.03 eV below the conduction-band bottom. It takes more than one electron at once (negative U), and there the charge +3 lies 0.46 eV higher. (+2/0) lies 3.91 eV above the valence-band top and 0.80 eV below the conduction-band bottom. It takes more than one electron at once (negative U), and there the charge +1 lies 0.25 eV higher. No negative state was found to be stable in the gap.", "Counting from the valence-band top, the study from r²SCAN's energies, in the same gap, has (+4/+2) at 2.70 eV; (+2/0) at 3.90 eV.", "At a charge of +2, it has 3 O at 1.72 to 1.76 Å, and 2 O atoms have moved 0.7 to 0.8 Å off their sites. At a charge of 0, it has 2 O at 1.79 Å. At a charge of +4, it has 5 O at 1.68 to 1.87 Å, and one In atom has moved 1.4 Å away from it.", "No run was made at a negative charge, since the search stops where PBEsol shows no level of the defect's own for more electrons, so such a state isn't ruled out.", "HSE06 often makes so wide a gap too narrow, by a few tenths of an eV or, in the widest, by over 2 eV, so levels may lie further from one edge or both than is given, and one just inside the true gap may be missed."]}, "run_times": {"this_property": ["Our DFT code, r²SCAN single point (11 atoms, 80 k-points): 7 s on 4 vCPUs (AMD EPYC).", "Our DFT code, HSE06 single point with band energies (11 atoms, 48 k-points, bands at 3 k-points): 27 s on 16 vCPUs (AMD EPYC).", "Our DFT code, r²SCAN single point with band energies (11 atoms, 144 k-points, bands at 4 k-points): 11 s on 4 vCPUs (AMD EPYC).", "Our DFT code, r²SCAN DFPT Γ-point phonons, permittivity and Born charges with their ground state (11 atoms, 80 k-points, further k-points of its own for the field's response): 21 s on 16 vCPUs (AMD EPYC).", "pydefect, finite-size charge corrections, 22 runs: 2 to 3 s each on 4 vCPUs, summing to 52 s.", "Its runs, timed or not, include those on the perfect crystal, and the semilocal search for the defect's structures."]}}